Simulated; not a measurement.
{"formula": "Sn3(PO4)F3", "space_group": "R3", "property": "refractive index and optical absorption", "method": {"name": "r²SCAN by independent particles, moved to HSE06's gap, without excitons, local fields, phonons or spin–orbit coupling", "program": "dft", "known_error": "In our tests on 54 crystals with direct gaps over 1.2 eV, it missed the refractive index measured below the gap by 3% on average, while Abbe numbers were about a quarter too high, and absorption near the edge was often only half the measured."}, "notes": ["Coordinates of k are in the reciprocal axes of the conventional cell.", "The remaining notes are on the crystal's structure and ground state.", "The gap in r²SCAN is typically 20 to 30% too narrow, by our tests."], "structure": {"cell": {"a": 11.956, "c": 4.64}, "sites": [["Sn", "9b", 0.0962, 0.5487, 0], ["P", "3a", 0, 0, 0.8362], ["O", "3a", 0, 0, 0.5008], ["O", "9b", 0.0554, 0.1405, 0.9357], ["F", "9b", 0.1316, 0.3967, 0.0546]], "relaxed_in": "r²SCAN", "starting_structure": "a calculated one from the Open Quantum Materials Database"}, "values": {"refractive_index_at_long_wavelengths": 1.84, "electronic_permittivity": 3.38, "refractive_index_at_589_nm": 1.89, "refractive_index_at_589_nm_by_polarisation": {"across c": 1.89, "along c": 1.88}, "birefringence_at_long_wavelengths": 0.005, "birefringence_at_589_nm": 0.012, "abbe_number": 23, "onset_of_direct_absorption_at_1_per_μm_eV": 4.92, "onset_above_band_gap_eV": 0.04, "onset_of_direct_absorption_at_10_per_μm_eV": 5.03, "direct_absorption_at_589_nm_per_μm": 0, "efficiency_of_an_ideal_solar_cell_0.5_μm_thick_by_direct_absorption_percent": 0.0}, "measured": ["The measured optical gap is 4.31 eV, at room temperature, by diffuse reflectance, on a powder, taken here to be of the form with space group R3 (Hu et al., Inorganic Chemistry Frontiers, 2024).", "A measured optical gap includes the effect of vibrations, which usually narrow it, by as much as 1 eV in the widest gaps. The exciton's binding lowers it too, and only some calculations include that. It can lie above a calculated one where the gap is indirect or forbidden, or where it is read from a Tauc plot, which depends on the kind of transition that is assumed.", "Measured: size of the birefringence 0.027 (at 546 nm, polarizing microscope with Berek compensator)."], "ground_state": {"method": "r²SCAN", "program": "dft", "energy_above_hull_meV_per_atom": 0, "magnetic_order": "none"}, "notes_on_the_results": {"notes": ["Every transition is moved up by 0.59 eV, which makes the least direct gap 4.92 eV, as in HSE06. The band gap in HSE06 is 4.88 eV, and without phonons nothing is absorbed between the two.", "The transition across r²SCAN's least direct gap, at a point near k = (0.3, 0.67, 0.47), is weak: its Kane energy 2|p|²/m is 0.89 eV, as a mean over polarisations (1.2 across c and 0.23 along c). The first transition at that point whose mean Kane energy is 1 eV or more lies 0.77 eV higher.", "Up to 12 eV, the mean ε₂, smoothed by 0.1 eV, has peaks of 4.3 at 5.2 eV, 5.5 at 5.7 eV and 4.6 at 7.0 eV.", "The onsets share the error of HSE06's gap. In our tests on crystals other than halides to which it gave 4 to 6 eV, HSE06 missed 14 measured band gaps by 0.4 eV on average, nearly always too narrow, and 28 edges of absorption by as much, either way.", "The remaining notes are on the crystal's structure and ground state.", "The crystal's relaxation began in space group P1 with 11 atoms in the primitive cell, and ended within 0.03 Å of the higher symmetry of space group R3."]}, "run_times": {"this_property": ["HSE06 single point with band energies (11 atoms, 36 k-points, bands at 11 k-points): 25 s on 16 vCPUs (AMD EPYC).", "r²SCAN single point with independent-particle optics (11 atoms, 96 k-points, 48-point k-mesh for the optics, 85 bands, k·p interpolation between the k-points): 38 s on 4 vCPUs (AMD EPYC).", "r²SCAN single point with independent-particle optics (11 atoms, 96 k-points, 1 k-point for the optics, 22 empty bands): 25 s on 4 vCPUs (AMD EPYC).", "Together these used 11 vCPU-minutes."]}}